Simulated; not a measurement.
{"formula": "Ag2BiF6", "space_group": "C2/m", "property": "Bader charges", "method": {"name": "r²SCAN, with Bader's analysis of the density", "program": "our DFT code", "known_error": "In our tests on over 100 crystals, our DFT code's and VASP's mean charges of an element differed by 0.01 e in the median, and by about 0.3 e at most, in perchlorates, where our DFT code's match a calculation with all the electrons."}, "notes": ["Sites are numbered by element in the order of the structure's list, and are given only where an element's atoms differ by 0.05 e or more.", "A Bader charge is not an oxidation state: in a salt it's usually smaller, and in an alloy it also counts how the atoms share the space.", "Our own script averages the atoms' charges, and gives any maximum of the density on a bond between two like atoms of a non-metal or metalloid to those atoms.", "The values leave out spin–orbit coupling.", "The remaining notes are on the crystal's structure and ground state.", "r²SCAN can choose the wrong magnetic order, or give one to a crystal that really has none."], "caution": "The crystal's structure or ground state is in some doubt; see the notes after the results.", "structure": {"cell": {"a": 12.197, "b": 4.108, "c": 7.295, "beta": 125.22}, "sites": [["Ag", "4i", 0.1752, 0, 0.6228], ["Bi", "2a", 0, 0, 0], ["F", "4i", 0.0265, 0, 0.7049], ["F", "4i", 0.2109, 0, 0.3397], ["F", "4i", 0.3804, 0, 0.9551]], "relaxed_in": "r²SCAN", "starting_structure": "a calculated one from the Alexandria database"}, "values": {"mean_charges_e": {"Ag": 1.06, "Bi": 2.28, "F": -0.73}, "charges_of_unlike_sites_e": {"F1": -0.7, "F2": -0.75, "F3": -0.75}, "mean_basin_volumes_Å3": {"Ag": 19.3, "Bi": 16.8, "F": 14.7}}, "ground_state": {"method": "r²SCAN", "program": "our DFT code", "energy_above_hull_meV_per_atom": 70, "magnetic_order": "ferromagnetic", "kind_of_order_is_decided_in_this_method": false}, "notes_on_the_results": {"notes": ["The basins leave out 4% of the cell, where the density is under 0.001 electrons per bohr³.", "The remaining notes are on the crystal's structure and ground state.", "The magnetic order is undecided, since the lowest states are too close to rank with confidence.", "The gap depends on the order: in r²SCAN and on the same k-points, another state, with opposed spins and no net moment, has a gap that is 0.11 eV wider.", "Without a U, the gap in r²SCAN of a compound with moments on an open d shell can be several times too narrow."]}, "run_times": {"this_property": ["Our DFT code, r²SCAN single point with Bader charges (9 atoms, 300 k-points, spin-polarised): 17 s on 16 vCPUs (AMD EPYC)."]}}